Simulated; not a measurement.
{"formula": "CaMoO4", "space_group": "I4_1/a", "property": "point defect", "of": {"defect": "Ca on Mo's site"}, "method": {"name": "r²SCAN supercell at one k-point, searched from several starting structures in PBEsol, relaxed in VASP, given its energies by single points in our DFT code, corrected for its size, and set against HSE06's band edges, with VASP's changes of energy in a larger supercell of 144 atoms", "program": "VASP 6.6.1 for the supercells' structures, with our DFT code for their energies, our DFT code for the band edges and the permittivity, and pydefect 0.10.1 for the correction", "known_error": "This sort of defect wasn't checked systematically, but donors' levels deeper than 0.1 eV were 0.4 eV from measured ones on average, and anion vacancies' 0.6 eV; formation energies were 0.5 eV off for Schottky and Frenkel pairs, nearly all in halides, and a like calculation of neutral oxygen vacancies was 0.8 eV off; those tests had no larger supercell. All those tests but the oxygen vacancies' had VASP's energies for the supercells, and not our DFT code's. The cells weren't relaxed again in our DFT code, which would usually change the energies only slightly. A capture's relaxation and emission peak are more sensitive to that."}, "notes": ["Charges from +4 to −4 were calculated, in a supercell of 60 atoms whose images lie 10.0 Å apart. There, at one mean-value k-point, away from Γ, VASP relaxed 41 defect structures with PBEsol, and then, with r²SCAN, the best at each charge that the defect held. A relaxation stops, often at its first step in the second functional, once it is predicted to gain under 4 meV more in the first or 8 meV in the second, and that gain is counted. One that runs out of steps may have up to 50 meV left. The size correction (after Kumagai and Oba) uses a static permittivity of 9.5 to 11.6 by axis.", "The remaining notes are on the crystal's structure and ground state.", "In a wide-gap oxide of Ti, V, Nb, Ta, Mo or W, the gap in r²SCAN is typically 0 to 15% below the measured edge of absorption, by our tests."], "caution": "Some of these results are doubtful; see the notes after them.", "values": {"host_band_gap_eV": 4.88, "stable_charges": [4, 3, 2, 1, 0, -1, -2, -4], "transition_levels": [{"charges": "+4/+3", "above_valence_band_eV": 0.34, "below_conduction_band_eV": 4.54}, {"charges": "+3/+2", "above_valence_band_eV": 1.41, "below_conduction_band_eV": 3.47}, {"charges": "+2/+1", "above_valence_band_eV": 1.66, "below_conduction_band_eV": 3.22}, {"charges": "+1/0", "above_valence_band_eV": 1.91, "below_conduction_band_eV": 2.97}, {"charges": "0/-1", "above_valence_band_eV": 1.99, "below_conduction_band_eV": 2.89}, {"charges": "-1/-2", "above_valence_band_eV": 2.59, "below_conduction_band_eV": 2.29}, {"charges": "-2/-4", "above_valence_band_eV": 3.02, "below_conduction_band_eV": 1.86}], "formation_energy_with_fermi_level_at_valence_band_top_eV": {"+4": 0.08, "+3": 0.42, "+2": 1.83, "+1": 3.49, "0": 5.41, "-1": 7.4, "-2": 9.99, "-3": 13.19, "-4": 16.03}, "formation_energy_with_fermi_level_in_mid_gap_eV": 4.96, "growth_for_these_energies": {"favours_the_defect": "most", "chemical_potentials_from_elements_at_0_K_eV": {"Ca": -5.34, "Mo": -6.79}, "in_equilibrium_with": ["O₂ gas at 1000 K and 1 bar", "solid Ca₃MoO₆ from Alexandria"]}, "opposite_growth": {"chemical_potentials_from_elements_at_0_K_eV": {"Ca": -4.24, "Mo": -0.37}, "in_equilibrium_with": ["solid MoO₂ from the Materials Project"], "adds_to_formation_energy_eV": 5.32}, "unpaired_electrons": {"+4": null, "+3": 1, "+2": 2, "+1": 1, "0": 0, "-1": 1, "-2": 0, "-4": 0}, "capture_of_a_carrier": {"charge_before": -2, "captures": "hole", "zero_phonon_line_eV": 2.59, "relaxation_energy_eV": 1.08, "mean_phonon_energy_meV": 33, "huang_rhys_factor": 33.0, "classical_barrier_to_nonradiative_capture_eV": 0.53, "emission_peak_if_radiative_eV": 1.52, "emission_width_at_300_K_eV": 0.59}}, "structure": {"origin_choice": 2, "cell": {"a": 5.226, "c": 11.382}, "sites": [["Ca", "4a", 0, 0.25, 0.125], ["Mo", "4b", 0, 0.25, 0.625], ["O", "16f", 0.1505, 0.0075, 0.7098]], "relaxed_in": "r²SCAN", "starting_structure": "a measured one from the Crystallography Open Database"}, "ground_state": {"method": "r²SCAN", "program": "our DFT code", "energy_above_hull_meV_per_atom": 0, "magnetic_order": "none"}, "notes_on_the_results": {"notes": ["Aligned by the mean electrostatic potential, HSE06's valence-band top lies 0.70 eV below r²SCAN's, and its conduction-band bottom 0.38 eV above r²SCAN's, whose gap is 3.80 eV with the supercell's settings. Unless it is said below, a deep level stays put while those edges move, so its depth changes by that edge's shift.", "The formation energies and levels are from single points in our DFT code with r²SCAN, at the same k-point, on the structures that VASP relaxed: the perfect cell's and the defect's at charges of +4, +3, +2, +1, 0, −1, −2, −3 and −4. The elements' energies are our DFT code's too, as the chemical potentials are. The structures, the spins, the orbitals that decide which states count, the changes in the larger supercell and the relaxation that follows a capture are VASP's. So are r²SCAN's own gap and band edges above, and the energy by which the perfect crystal traps a carrier, which therefore compares only roughly with the energies here.", "With r²SCAN, VASP also relaxed the states that are stable or nearly so in a larger supercell, of 144 atoms whose images lie 12.5 Å apart, and corrected them likewise. That changed their energies by +0.13 eV at +4, −0.02 eV at +3, −0.03 eV at +2, +0.34 eV at +1, +0.40 eV at 0, +0.18 eV at −1, +0.14 eV at −2, +0.33 eV at −3 and +0.39 eV at −4. The results include those changes, while the structures, the relaxation that follows a capture and any other state's energy are the first cell's. Counting from the valence-band top, the first cell alone gave (+4/+3) at 0.48 eV; (+3/+1) at 1.36 eV; (+1/0) at 1.86 eV; (0/−1) at 2.20 eV; (−1/−2) at 2.64 eV; (−2/−4) at 2.89 eV. A still larger cell might move (+4/+3), (+2/+1), (0/−1), (−2/−4) and the formation energy by up to as much again, either way.", "The level (−2/−4) takes more than one electron at once (negative U), and there the charge −3 lies 0.18 eV higher.", "At a charge of −4, it has 8 O at 2.25 to 2.71 Å, where Mo had 4 O at 1.78 Å. At a charge of −2, it has 6 O at 2.18 to 2.50 Å, where Mo had 4 O at 1.78 Å, and lies 0.3 Å off the site, and one O atom has moved 1.6 Å off its site, and two O have formed a bond of 1.49 Å. At a charge of −1, with one unpaired electron and 85% of the atoms' spin on two O, it has 6 O at 2.14 to 2.44 Å, where Mo had 4 O at 1.78 Å, and lies 0.5 Å off the site, and one O atom has moved 1.7 Å off its site, and two O have formed a bond of 1.36 Å. At a charge of 0, it has 6 O at 2.14 to 2.45 Å, where Mo had 4 O at 1.78 Å, and lies 0.5 Å off the site, and one O atom has moved 1.8 Å off its site, and two O have formed a bond of 1.45 Å. At a charge of +1, with one unpaired electron and 87% of the atoms' spin on two O, it has 7 O at 2.21 to 2.61 Å, where Mo had 4 O at 1.78 Å, and lies 0.5 Å off the site, and one O atom has moved 1.8 Å off its site, and two O have formed a bond of 1.46 Å.", "At a charge of −2 the defect can capture a hole from the valence-band top, which frees 2.59 eV. The atoms then move, by 5.6 amu^½ Å in mass-weighted distance, and give 1.08 eV to phonons, so the emission peaks at 1.52 eV. Of that relaxation, 0.37 eV is the correction for the cell's size, mostly for the ions' polarisation beyond it. The motion and its forces are only those within the cell. By the forces that set off that motion, the phonons' mean energy is 33 meV, and so the Huang–Rhys factor is 33. That makes the band 0.44 eV wide at half its height in the cold, and 0.59 eV at 300 K. The two states' parabolas cross 0.53 eV up, which is the classical barrier to capture without light. Any error in HSE06's gap passes into these energies. Stiff modes rule the phonons' mean energy, so the Huang–Rhys factor is a lower bound. The hole is taken from its band's edge, though by this method it first traps itself in this crystal, by 0.41 eV, which would lower the zero-phonon line by as much. In our tests in GaN, this method's emission peaks were 0.15 to 0.9 eV too low.", "The spin isn't settled, since in the first supercell, with two unpaired electrons the charge of +4 lies only about 0.13 eV higher than with none.", "O₂ is taken as no richer than at 1000 K and 1 bar, and all else is at 0 K. With the Fermi level less than 0.87 eV below the conduction-band bottom its energy is below zero, so it would form until it had pushed the Fermi level back. The supercell's shape and volume were held, and the strain around this Ca reaches its images, so the formation energies may be too high or too low.", "The size correction reaches 2.9 eV in the first supercell, so the energy at a charge of +4, −3 and −4 is less sure. The level (+4/+3) lies inside r²SCAN's own valence band, and would leave the gap if it moved with that edge to HSE06's. By this method, the last hole at a charge of +4 is bound hardly more deeply, if at all, than one that traps itself in the perfect crystal, which gains 0.41 eV with its self-interaction avoided. So it may belong or pass to the host, and that charge may not be stable. The charge 0 is stable by only 0.04 eV, which is within this method's error, so it may not be stable at all. Its structure at a charge of +4, +3 and +2 isn't described here, and may differ by bonds that are broken or made. Each charge's spin was chosen at a k-point that splits degenerate levels, and in PBEsol unless another came close there, so a higher one may be the true one. This Ca has no valence electron left to give once the defect's charge is −4, so at −2 and 0 the further holes are on the host's atoms. Only the nearest neighbours are listed, so longer bonds may be left out. In such a compound of Mo, HSE06's gap may be too wide as well as too narrow, and the levels' depths err with it. The edges' error also passes into the formation energies of charged states, and of those with a shallow or localised carrier.", "The remaining notes are on the crystal's structure and ground state.", "Learned potentials relaxed some other structures of this formula and put them higher, and DFT didn't calculate them, so one may still be lower."]}, "run_times": {"this_property": ["Our DFT code, r²SCAN single point, 11 runs: from 8 s (12 atoms, 75 k-points) to 59 s (60 atoms, 1 k-point, spin-polarised, charged cell) on 4 vCPUs, summing to 6.1 min.", "Our DFT code, HSE06 single point with band energies (12 atoms, 32 k-points, bands at 2 k-points): 21 s on 16 vCPUs (AMD EPYC).", "Our DFT code, r²SCAN single point with band energies (12 atoms, 128 k-points, bands at 4 k-points): 6 s on 4 vCPUs (AMD EPYC).", "Our DFT code, r²SCAN DFPT Γ-point phonons, permittivity and Born charges with their ground state (12 atoms, 75 k-points, further k-points of its own for the field's response): 16 s on 16 vCPUs (AMD EPYC).", "pydefect, finite-size charge corrections, 53 runs: 2 to 4 s each on 4 vCPUs, summing to 1.9 min.", "Its runs, timed or not, include those on the perfect crystal, and any on an element, but not those behind its hull of competing phases."]}}